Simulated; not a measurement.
{"formula": "Sr2Ag2Au", "space_group": "C2/m", "property": "electric field gradients and quadrupole couplings", "method": {"name": "r²SCAN", "program": "dft", "known_error": "These runs use's own PAW data, which differ from the ground state's."}, "notes": ["The gradients are for atoms at rest. Vzz is the tensor's principal value of largest size. A coupling is the size of eQVzz/h, for the isotope's tabulated quadrupole moment Q (Stone, IAEA, INDC(NDS)-0833, 2021). A site's number counts its element's sites in the structure's order.", "Spin–orbit coupling is left out, which can move the gradients at and beside Au. In our tests it moved some heavy elements' by next to nothing, and Bi's in Bi₂Se₃ by over half."], "caution": "Some of these results are doubtful; see the notes after them.", "structure": {"cell": {"a": 11.362, "b": 4.627, "c": 11.79, "beta": 116.23}, "sites": [["Sr", "4i", 0.0258, 0, 0.3458], ["Sr", "4i", 0.1962, 0, 0.1207], ["Ag", "4i", 0.3622, 0, 0.4419], ["Ag", "4i", 0.4817, 0, 0.1105], ["Au", "4i", 0.2774, 0, 0.6677]], "relaxed_in": "r²SCAN", "starting_structure": "a calculated one from the Alexandria database"}, "values": {"sites": {"Sr1": {"Vzz_1e21_V_per_m2": 2.18, "asymmetry": 0.33, "isotope": "87Sr", "quadrupole_coupling_size_MHz": 16.1, "highest_NQR_line_MHz": 2.65}, "Sr2": {"Vzz_1e21_V_per_m2": 1.95, "asymmetry": 0.33, "isotope": "87Sr", "quadrupole_coupling_size_MHz": 14.4, "highest_NQR_line_MHz": 2.37}, "Ag1": {"Vzz_1e21_V_per_m2": 6.18, "asymmetry": 0.35}, "Ag2": {"Vzz_1e21_V_per_m2": -6.31, "asymmetry": 0.47}, "Au": {"Vzz_1e21_V_per_m2": 15.7, "asymmetry": 0.37, "Vzz_axis": "at 84° to its shortest bond (to Ag)", "isotope": "197Au", "quadrupole_coupling_size_MHz": 208, "highest_NQR_line_MHz": 106}}}, "ground_state": {"method": "r²SCAN", "program": "dft", "energy_above_hull_meV_per_atom": 39, "magnetic_order": "none"}, "notes_on_the_results": {"notes": ["By Löwdin's projections in the DFT code, Au's d orbitals hold 9.74 electrons, and dxy + dx²−y² − (dxz + dyz)/2 − dz² is 0.00, with z along the axis of Vzz. These counts move charge from anions to cations, so they compare only between sites with like neighbours, and to about 0.03 electron. A positive imbalance makes Vzz more positive, but uneven p orbitals, which aren't counted, often outweigh it.", "The gradient at Au is less sure than the known error says. Those of linear gold(I) were 11 to 38% too small, and those of square-planar gold(III) up to 1.9 mm/s off, most of all where the measured one is near zero.", "At Sr1, Sr2, Ag1 and Ag2, a coarser mesh of k-points may change the gradient by up to a quarter, or by 0.04 × 10²¹ V/m² where it is small."]}, "run_times": {"this_property": ["r²SCAN single point with electric field gradients (10 atoms, 1,701 k-points): 1.8 min on 16 vCPUs (Intel Xeon).", "r²SCAN single point with electric field gradients on a coarser k-mesh as a check (10 atoms, 800 k-points): 43 s on 16 vCPUs (Intel Xeon).", "r²SCAN single point (10 atoms, 384 k-points): 24 s on 16 vCPUs (AMD EPYC).", "Together these used 46 vCPU-minutes."]}}